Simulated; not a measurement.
{"formula": "Sr6Te5", "space_group": "C2/m", "property": "effective masses", "method": {"name": "r²SCAN+rVV10 without spin–orbit coupling or phonons, as the bare bands' conductivity masses, averaged over each edge's carriers at 300 K", "program": "The DFT code and BoltzTraP2 26.3.1", "known_error": "We have no test on bands as narrow as its holes', whose masses depend strongly on the functional, and whose real carriers often hop as small polarons, while in our tests the electrons' masses of 12 semiconductors were 8% off HSE06's."}, "notes": ["A carrier's mass is the harmonic mean over directions.", "The distance to the next band is the least at one k-point, among the states within 0.1 eV of the edge.", "Coordinates of k are in the reciprocal axes of the conventional cell."], "caution": "The crystal's structure or ground state is in some doubt; see the notes after the results.", "structure": {"cell": {"a": 8.105, "b": 14.033, "c": 8.106, "beta": 109.52}, "sites": [["Sr", "4i", 0.2561, 0, 0.7475], ["Sr", "8j", 0.2448, 0.337, 0.7457], ["Te", "2a", 0, 0, 0], ["Te", "4g", 0, 0.3309, 0], ["Te", "4h", 0, 0.1663, 0.5]], "relaxed_in": "r²SCAN+rVV10", "starting_structure": "a calculated one from the Alexandria database"}, "values": {"electron_mass_mₑ": 0.53, "electron_masses_by_direction_mₑ": {"at 13° from [10−1]": 0.5, "at 13° from [101]": 0.52, "along b": 0.59}, "electron_density_of_states_mass_mₑ": 1.2, "effective_density_of_conduction_states_at_300_K_per_cm3": 3.3e+19, "conduction_bottom_at": "zone-boundary point k = (0, 1, 0)", "distance_to_the_next_conduction_band_eV": 0.36, "hole_mass_mₑ": 3.2, "hole_masses_by_direction_mₑ": {"along [101]": 1.5, "along [10−1]": 7.3, "along b": 7.6}, "hole_density_of_states_mass_mₑ": 6.6, "effective_density_of_valence_states_at_300_K_per_cm3": 4.2e+20, "valence_top_at": "near k = (0.35, 0.17, 0.27)", "distance_to_the_next_valence_band_eV": 2.24}, "ground_state": {"method": "r²SCAN+rVV10", "program": "dft", "energy_above_hull_meV_per_atom": 55, "magnetic_order": "none"}, "notes_on_the_results": {"notes": ["The remaining notes are on the crystal's structure and ground state.", "In r²SCAN+rVV10, a gap as narrow as this crystal's is often half the real one, or less."]}, "run_times": {"this_property": ["r²SCAN+rVV10 single point with band energies, 5 runs (11 atoms, 63 k-points): from 11 s (bands at 39 k-points) to 49 s (bands at 320 k-points) on 16 vCPUs (AMD EPYC), summing to 2.9 min.", "r²SCAN+rVV10 single point with band energies (11 atoms, 63 k-points, bands at 1 k-point): 14 s on 4 vCPUs (AMD EPYC).", "BoltzTraP2, band interpolation and Boltzmann transport (11 atoms, 4 bands, 524 irreducible k-points): 3 s on 4 vCPUs (AMD EPYC).", "Together these used 48 vCPU-minutes."]}}